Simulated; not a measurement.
{"formula": "BaMn2As2", "space_group": "I4/mmm", "property": "relaxed structure and ground state", "method": {"name": "r²SCAN+rVV10", "program": "dft", "in_general": "The crystal is relaxed with density functional theory in a plane-wave PAW code, using r²SCAN+rVV10, with spin. That is r²SCAN, a meta-GGA functional, with the nonlocal rVV10 term for dispersion forces. DFT starts from a learned potential's guess (PET-MAD or PET-OMat) where that lies near the starting structure, and from the starting structure too where the guess goes far. A few collinear magnetic orders are tried wherever a moment survives, and the relaxation keeps the starting symmetry unless such an order lowers it. All this is at 0 K, for perfectly ordered crystals, without zero-point energy, spin–orbit coupling or a Hubbard U."}, "values": {"volume_Å3_per_atom": 22.92, "density_g_per_cm3": 5.75, "formation_energy_eV_per_atom": -0.998, "cohesive_energy_eV_per_atom": 4.05, "band_gap_eV": 0.51, "least_direct_gap_eV": 0.73, "magnetic_order": "antiferromagnetic", "net_spin_moment_μB_per_formula_unit": 0.0, "largest_atomic_spin_moment_μB": 3.9}, "structure": {"cell": {"a": 4.138, "c": 13.383}, "sites": [["Ba", "2a", 0, 0, 0], ["Mn", "4d", 0, 0.5, 0.25], ["As", "4e", 0, 0, 0.3601]], "relaxed_in": "r²SCAN+rVV10", "starting_structure": "a calculated one from the Materials Project", "before_relaxation": {"space_group": "I4/mmm", "cell": {"a": 4.264, "c": 13.381}, "sites": [["Ba", "2a", 0, 0, 0], ["Mn", "4d", 0, 0.5, 0.25], ["As", "4e", 0, 0, 0.3619]]}}, "notes_on_the_results": {"notes": ["Relaxed BaMn₂As₂: space group I4/mmm, 5 atoms in the primitive cell, 22.92 Å³ per atom, 5.75 g/cm³", "Neighbours: Ba has 8 As at 3.47 Å [BaAs₈ cube]. Mn has 4 As at 2.54 Å and 4 Mn at 2.93 Å [MnAs₄ tetrahedron]. As has 4 Mn at 2.54 Å and 4 Ba at 3.47 Å. The shortest Ba–Mn distance is 3.93 Å.", "DFT ends in this structure both from the starting structure and from a learned potential's guess.", "Formation energy: −0.998 eV per atom, from bcc Ba (space group Im-3m), antiferromagnetic δ-Mn (space group Im-3m, lower in r²SCAN+rVV10 than its usual form) and grey As (space group R-3m).", "Magnetism: antiferromagnetic, with no net moment. Spins are opposed in all of the Mn–Mn pairs at 2.93 Å and in none at 4.14 Å. The spins form alternating (101) layers, 2.0 Å apart. The moments within atomic spheres, whose radii are about 0.4 of each atom's shortest bond and so grow with it, are Mn ±3.90 μB.", "This is the lowest state found from seven collinear starts. On the structure relaxed from parallel spins, rougher runs with fewer k-points give the states these energies in meV per Mn, by the share of Mn–Mn pairs that are opposed: this order (all at 3.00 Å and all at 6.60 Å), −417; all at 3.00 Å and none at 6.60 Å, −399; half at 3.00 Å and all at 6.60 Å, −319; half at 3.00 Å and none at 6.60 Å, −308; parallel, 0. With each relaxed and with the full k-points, this state lies 451 meV per Mn below parallel spins. The list leaves out further states, from −266 up. In the list, the states at −308 and 0 are metals.", "Band gap (r²SCAN+rVV10): 0.51 eV, indirect, from Γ to a point near k = (0, 0, 0.63). At their nearest, the two edges' k-points lie 0.30 Å⁻¹ apart. The least direct gap is 0.73 eV, at a point near k = (0, 0, 0.63). Here k is in the reciprocal axes of the conventional cell."]}, "run_times": {"this_calculation": ["r²SCAN+rVV10 single point, 8 runs (spin-polarised): from 8 s (5 atoms, 100 k-points) to 19 s (5 atoms, 800 k-points) on 4 vCPUs (AMD EPYC), summing to 89 s.", "r²SCAN+rVV10 single point, 3 runs (10 atoms, 144 k-points, spin-polarised, light settings): 7 to 14 s each on 16 vCPUs, summing to 31 s.", "r²SCAN+rVV10 relaxation, 3 runs (spin-polarised): from 6 s (5 atoms, 400 k-points, 2 steps) to 27 s (10 atoms, 100 k-points, 6 steps) on 16 vCPUs (AMD EPYC), summing to 44 s.", "r²SCAN+rVV10 relaxation, 2 runs (5 atoms, 147 k-points, spin-polarised): 15 s (5 steps) and 32 s (6 steps) on 4 vCPUs (AMD EPYC).", "r²SCAN+rVV10 single point with band energies (5 atoms, 400 k-points, bands at 112 k-points, spin-polarised): 20 s on 16 vCPUs (Intel Xeon).", "r²SCAN+rVV10 single point with band energies (5 atoms, 400 k-points, bands at 10 k-points, spin-polarised): 22 s on 4 vCPUs (AMD EPYC).", "Together these used 36 vCPU-minutes."]}}